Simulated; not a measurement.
{"formula": "Cs2SnI6", "space_group": "Fm-3m", "property": "a first look at the phonon spectrum and its stability", "method": {"name": "harmonic phonons in a learned potential, starting from the crystal as relaxed in r²SCAN+rVV10", "program": "the learned potential PET-OMAD", "settings": {"potential": "PET-OMAD"}, "run_in": "PET-OMAD", "by_quantity": ["standard entropy: PET-OMAD, harmonic, on a structure that the potential relaxed and DFT didn't, at 298 K", "heat capacity: PET-OMAD, harmonic, at constant volume, on a structure that the potential relaxed and DFT didn't, at 298 K", "highest phonon at Γ without LO–TO splitting: PET-OMAD, harmonic, on a structure that the potential relaxed and DFT didn't"], "in_general": "The potential, and not DFT, relaxes the crystal. Force constants come from moving each atom in a supercell. A potential has no electric fields or spins, so the LO–TO splitting is missing. In PET-MAD, 14 of 217 non-magnetic crystals known at room temperature have imaginary modes, and nine in ten of the stable ones' entropies lie within 8% of measured ones (CRC Handbook; Robie and Hemingway, 1995). The potential gives the forces, and no DFT is run. Our own scripts relax the crystal, and find the force constants and frequencies at the calculated wavevectors. phonopy interpolates, and the scripts sum over its modes."}, "notes": ["Dispersion: every mode's frequency in cm⁻¹ along three lines from Γ, in the reciprocal axes of the conventional cell, up to the wave that doubles the primitive cell. A point with * is interpolated."], "values": {"has_no_imaginary_phonon_by_a_learned_potential": true, "lowest_optical_phonon_at_Γ_(negative_if_imaginary)_by_a_learned_potential_in_cm⁻¹": 14, "highest_phonon_at_Γ_without_the_LO_shift_by_a_learned_potential_in_cm⁻¹": 160, "lowest_phonon_among_the_waves_that_double_the_cell_(negative_if_imaginary)_by_a_learned_potential_in_cm⁻¹": 15, "most_imaginary_phonon_(negative_or_0_if_there_is_none)_by_a_learned_potential_in_cm⁻¹": 0, "top_of_the_phonon_spectrum_by_a_learned_potential_in_cm⁻¹": 173, "mean_phonon_frequency_by_a_learned_potential_in_cm⁻¹": 63, "ratio_of_the_lowest_phonon_gap's_upper_edge_to_its_lower_(1_if_there_is_no_gap)_by_a_learned_potential": 1.22, "zero-point_energy_by_a_learned_potential_in_meV_per_atom": 11.7, "vibrational_entropy_at_298_K_by_a_learned_potential_in_J/(K·mol_of_atoms)": 60.0, "harmonic_heat_capacity_at_298_K_by_a_learned_potential_in_J/(K·mol_of_atoms)": 24.7}, "structure": {"cell": {"a": 11.613}, "sites": [["Cs", "8c", 0.25, 0.25, 0.25], ["Sn", "4a", 0, 0, 0], ["I", "24e", 0.2474, 0, 0]], "relaxed_in": "r²SCAN+rVV10", "starting_structure": "a measured one from the Crystallography Open Database"}, "notes_on_the_results": {"notes": ["Harmonic phonons in the learned potential PET-OMAD, which learned PBEsol, from moving each atom in a supercell at least 16 Å across. The potential itself relaxed the crystal, to 42.61 Å³ per atom, and every value here is for that structure, which DFT didn't relax. The potential has no electric fields, so a polar insulator's LO–TO splitting is missing, and the top of its spectrum may be too low.", "Stability: no mode is imaginary at the wavevectors that were calculated, and the interpolation finds none between them, though it can miss a weak instability to a uniform strain.", "At Γ the optical modes are at 14 (×3), 33 (×3), 37 (×3), 44 (×3), 65 (×3), 77 (×3), 92 (×2), 117 and 160 (×3) cm⁻¹. The whole spectrum's top is 173 cm⁻¹.", "On the zone's boundary, where a wave doubles the cell, the lowest mode at each point is 15 cm⁻¹ at X and 18 cm⁻¹ at L. The softest has 100% of its kinetic energy on I, and moves the atoms mostly across the wavevector. I moves furthest.", "Branches, with each element's share of their kinetic energy: 15 from 0 to 48 cm⁻¹ (58% I, 39% Cs); 6 from 59 to 80 cm⁻¹ (90% I); 2 from 92 to 111 cm⁻¹ (99% I); 1 from 117 to 119 cm⁻¹ (100% I); 3 from 152 to 173 cm⁻¹ (68% Sn, 32% I). The widest gap between them spans 33 cm⁻¹. The lowest gap runs from 48 to 59 cm⁻¹, and the frequency of its upper edge is 1.22 times that of its lower edge.", "The mean frequency is 63 cm⁻¹. By element it is 36 for Cs, 126 for Sn and 61 for I. At 298 K the root-mean-square displacement along one axis is 0.229 Å for Cs, 0.148 Å for Sn and 0.219 Å for I.", "The zero-point energy is 11.7 meV per atom, and the vibrational free energy, with it, is −108 meV per atom at 298 K, −325 at 600 K and −675 at 1000 K. At 298 K the entropy is 60.0 and the heat capacity at constant volume 24.7 J/(K·mol of atoms), which is 99% of 3R. These leave out anharmonicity, thermal expansion and any part of the electrons or spins.", "Along (ζ, 0, 0), ζ = 0: 0 (×3), 14 (×3), 33 (×3), 37 (×3), 44 (×3), 65 (×3), 77 (×3), 92 (×2), 117, 160 (×3); ζ = 1/2*: 14, 17 (×2), 23 (×2), 25, 34 (×2), 34, 37 (×2), 43, 44, 45 (×2), 62 (×2), 66, 74, 76 (×2), 92, 101, 117, 159 (×2), 160; ζ = 1: 15, 26 (×2), 27 (×2), 34, 36 (×2), 37 (×2), 39, 44, 45, 46 (×2), 59 (×2), 66, 72, 74 (×2), 93, 111, 119, 156, 157 (×2).", "Along (ζ, ζ, 0), ζ = 0: as above; ζ = 1/2*: 17, 21, 22, 24, 26, 32, 33, 35, 36, 38, 38, 40, 43, 45, 48, 62 (×2), 63, 71, 75, 77, 99 (×2), 117, 152, 159, 167; ζ = 1: 15, 26 (×2), 27 (×2), 34, 36 (×2), 37 (×2), 39, 44, 45, 46 (×2), 59 (×2), 66, 72, 74 (×2), 93, 111, 119, 156, 157 (×2).", "Along (ζ, ζ, ζ), ζ = 0: as above; ζ = 1/4*: 12 (×2), 18, 19 (×2), 26, 33 (×2), 35, 37 (×2), 40, 42, 45 (×2), 64 (×2), 64, 74 (×2), 78, 95 (×2), 117, 157 (×2), 167; ζ = 1/2: 18 (×2), 22 (×2), 23, 36 (×3), 36 (×2), 40, 40, 42, 48 (×2), 62 (×2), 63, 71 (×2), 80, 99 (×2), 117, 153 (×2), 173."]}, "run_times": {"this_calculation": ["The learned potential PET-OMAD, relaxation, and finite-displacement phonons in a supercell (72 atoms, 54 displacements): 17 s on 4 vCPUs (Intel Xeon).", "phonopy, phonon spectrum and thermal properties from given force constants (9 atoms): 2 s on 4 vCPUs (Intel Xeon).", "phonopy, phonon dispersion from given force constants (9 atoms): 2 s on 4 vCPUs (Intel Xeon).", "Together these used 84 vCPU-seconds."]}}